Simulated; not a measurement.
{"title": "On α-cristobalite SiO₂(101) with 4.9 F per nm², one Si atom takes 1 CH₃ in exchange for the surface's halide", "sort": "ligand exchange", "process": "A model of a step in thermal atomic layer etching. Materials and reagents are varied systematically, so this pair needn't be a known or workable etch.", "surface": "α-cristobalite SiO₂(101) with 4.9 F per nm². The reacting atom is one of the top Si atoms, chosen for its bonds to F. It starts with 3 O and 1 F as neighbours, of which 1 F is terminal.", "notation": "Each energy is that of its equation's right side less the left, so it's negative where energy is released. What isn't in square brackets is a gas.", "series": [{"series": "On fluorides and fluorinated surfaces, a metal atom takes 1 CH₃ in exchange for the surface's halide", "what_changes": "the surface", "here": "α-cristobalite SiO₂(101) with 4.9 F per nm²"}, {"series": "On α-cristobalite SiO₂(101) with 4.9 F per nm², one Si atom takes 1 of an anionic ligand in exchange for the surface's halide", "what_changes": "the ligand", "here": "CH₃"}], "method": {"slab": "The slab was cut from the bulk crystal, with two sheets of tetrahedra. Its lowest layers are held at the bulk's places, and their cut bonds are capped with H. Its top was annealed with the learned potential PET-MAD-S 1.6, and r²SCAN+rVV10 then chose among several forms. For this record DFT relaxed all but the 40 held atoms of the slab's 104 (Si₃₂H₈O₅₆F₈), in a periodic cell of 12.86 by 12.86 Å at 99° (1.63 nm²) that is 27.5 Å high.", "dft": "Plane-wave PAW DFT in our DFT code, with a cutoff of 570 eV (around which the plane waves fade out), the Γ point alone, Gaussian smearing of 0.02 eV and a dipole correction. Each gas is one molecule in a box, at the same cutoff. Structures were converged on r²SCAN+rVV10's own forces, to 0.03 eV/Å unless a doubt says otherwise, by our optimiser, in which a learned potential only chooses the next point. Each energy is then a single point with a search for lower electronic states, magnetic ones included. The values in HSE06-D3(BJ), rev-vdW-DF2, RPBE and ωB97M-V are such single points on r²SCAN+rVV10's structures, and not those methods' own minima or saddles. RPBE has no dispersion term, so can put a state that dispersion binds, as it does a large adsorbed molecule, far too high.", "search": "Each changed surface was searched with the potential PET-MAD-S 1.6, learned from r²SCAN without spin, with D3(BJ) added, in 144 relaxations from random starts, short hot dynamics, ligands placed anew and hops of anions. Only forms in which every ligand is whole and bonded to the reacting atom, and no other metal atom has moved by over 1.6 Å, were counted. Molecules' shapes and spins were searched with the learned potential OrbMol-v2. DFT relaxed the lowest one or few of each, and its own lowest is given. A lower form may exist."}, "known_errors": ["This sort missed our check against the temperatures at which chlorosilanes and TiCl₄ begin to etch fluoride powders, which tests only an order. Over 17 cases, the energy of an atom's whole removal from one flat face in r²SCAN+rVV10 put 28 of 38 like pairs (74%) in the measured order, where the mark was 75% and chance gives 50%. Those cases rest on seven slabs, and no other ligand or sort of surface was tested.", "A search with twice the effort and another seed led DFT to a form of one of the changed surfaces over 0.1 eV lower in 11 of 46 repeated cases (by up to 1.33 eV). Those repeats were made without any deeper search. On halides, slabs with 1.5 to 2.1 times the atoms changed 12 cases' energies by 0.076 eV on average (2.1% of their mean size), and by at most 0.22. VASP, on the same structures and where it found the same total moments, changed 26 cases' energies by 0.035 eV on average (1.3% of their mean size), and by at most 0.18. A finer k-mesh changed 24 cases' energies by 0.007 eV on average (0.2% of their mean size), and by at most 0.08.", "With two or more ligands on the atom, one search alone can miss a far lower form. ", "Molecules and crystals passed our check of the changes between like cases, against measured or tabulated enthalpies, which include the vibrations that these energies lack. r²SCAN+rVV10's mean errors, with their shares of the enthalpies' mean size, were 0.17 eV (5%) for 19 sublimations of halides, 0.10 eV (9%) for 13 gaseous dimers and adducts, 0.31 eV (33%) for 9 gas reactions that each exchange two to four F for Cl (half of it from InF₃ alone) and 0.33 eV (35%) for 4 reactions that form gaseous acetylacetonates. In the first two groups its values mostly lie above the enthalpies. On r²SCAN+rVV10's structures the four shares were 4, 8, 50 and 52% in HSE06-D3(BJ); 11, 10, 39 and 46% in rev-vdW-DF2; 43, 42, 41 and 53% in RPBE; 4, 5, 35 and 24% in ωB97M-V.", "Energies are electronic ones, extrapolated to no smearing, with no zero-point, thermal or entropy terms and no spin–orbit coupling. They hold for this slab and coverage, and the slab's size wasn't varied for this case.", "These are differences between minima. No barrier was calculated, nor any decomposition of the ligands, and each gas is the one written molecule, though some would condense or form larger ones."], "values": [{"quantity": "energy to take up the last ligand from its acid", "definition": "[the starting surface] + CH₄ → [the surface with 1 CH₃ on its Si atom and 1 F fewer] + HF", "eV": {"r²SCAN+rVV10": 1.43, "HSE06-D3(BJ)": 1.27, "rev-vdW-DF2": 1.29, "RPBE": 1.35, "ωB97M-V": 1.35}, "agreement": "The 4 methods with dispersion agree on the sign, and span 0.16 eV, or 11% of r²SCAN+rVV10's value. RPBE, without dispersion, has the same sign as r²SCAN+rVV10."}, {"quantity": "energy to take up the last ligand from another reagent", "definition": "[the starting surface] + Al(CH₃)₃ → [the surface with 1 CH₃ on its Si atom and 1 F fewer] + AlF(CH₃)₂", "eV": {"r²SCAN+rVV10": -0.74, "HSE06-D3(BJ)": -0.77, "rev-vdW-DF2": -0.82, "RPBE": -0.71, "ωB97M-V": -0.77}, "agreement": "The 4 methods with dispersion agree on the sign, and span 0.08 eV, or 11% of r²SCAN+rVV10's value. RPBE, without dispersion, has the same sign as r²SCAN+rVV10."}], "states": {"about": "All of these are r²SCAN+rVV10's, unless a key names another method. An atom's number is its place in the cell, and a bonded neighbour is any atom within about 1.3 times the sum of the covalent radii. A slab's gap and edges are those of the whole thin slab at its k-points, surface states and underside included, so they aren't the material's own. The dipole is the whole cell's, and is positive where its positive end is on top. Numbers differ from state to state. Positions are those of the reacting atom, its ligands and their bonded neighbours, or of the atoms around a vacancy, with the vacuum along +z.", "each": [{"state": "the starting surface", "formula": "Si₃₂H₈O₅₆F₈", "bonded_neighbours_Å": {"Si82": "F102 1.57, O86 1.61, O80 1.61, O58 1.62"}, "bonds_that_tie_it_to_the_surface_Å": {"Si82": [1.61, 1.61, 1.62]}, "bader_charges_e": {"Si82": 3.37}, "gap_eV": {"r²SCAN+rVV10": 7.07, "HSE06-D3(BJ)": 8.23}, "band_edges_from_the_vacuum_eV": {"r²SCAN+rVV10": {"highest_filled": -9.39, "lowest_empty": -2.32}, "HSE06-D3(BJ)": {"highest_filled": -10.29, "lowest_empty": -2.06}}, "dipole_e_Å": -1.07, "positions_Å": "O58 3.66 1.54 11.73; O80 2.19 3.58 12.39; Si82 3.50 2.74 12.79; O86 4.80 3.69 12.83; F102 3.30 2.15 14.23"}, {"state": "the surface with 1 CH₃ on its Si atom and 1 F fewer", "formula": "Si₃₂CH₁₁O₅₆F₇", "bonded_neighbours_Å": {"Si82": "O86 1.63, O80 1.63, O58 1.64, C104 1.83"}, "bonds_that_tie_it_to_the_surface_Å": {"Si82": [1.63, 1.63, 1.64]}, "ligands'_bonds_to_metal_atoms_Å": ["CH₃: C104–Si82 1.83"], "rise_from_its_starting_place_Å": 0.07, "bader_charges_e": {"Si82": 3.26, "C104": -0.81, "sum over the ligands": -0.69}, "gap_eV": {"r²SCAN+rVV10": 6.92, "HSE06-D3(BJ)": 7.94}, "band_edges_from_the_vacuum_eV": {"r²SCAN+rVV10": {"highest_filled": -8.91, "lowest_empty": -1.99}, "HSE06-D3(BJ)": {"highest_filled": -9.68, "lowest_empty": -1.74}}, "dipole_e_Å": -0.76, "positions_Å": "O58 3.66 1.55 11.72; O80 2.19 3.58 12.40; Si82 3.48 2.71 12.87; O86 4.79 3.68 12.84; C104 3.25 2.00 14.54; H105 4.11 1.41 14.83; H106 3.10 2.79 15.28; H107 2.37 1.35 14.56"}, {"state": "CH₄", "formula": "CH₄", "bonded_neighbours_Å": {"H1": "C2 1.09"}, "bader_charges_e": {"H1": -0.01, "C2": 0.02}}, {"state": "HF", "formula": "HF", "bonded_neighbours_Å": {"H1": "F2 0.92"}, "bader_charges_e": {"H1": 0.72, "F2": -0.72}}, {"state": "Al(CH₃)₃", "formula": "AlC₃H₉", "bonded_neighbours_Å": {"Al1": "C2 1.95, C10 1.95, C6 1.95"}, "bader_charges_e": {"Al1": 2.35, "C10": -0.75}}, {"state": "AlF(CH₃)₂", "formula": "AlC₂H₆F", "bonded_neighbours_Å": {"Al1": "F2 1.66, C3 1.94, C7 1.94"}, "bader_charges_e": {"Al1": 2.41, "F2": -0.89, "C7": -0.77}}]}, "run_times": ["r²SCAN+rVV10 relaxation in our DFT code, with the learned potential PET-MAD choosing the steps, 2 runs (104 to 107 atoms): 38 to 63 s each on 16 vCPUs (AMD EPYC).", "r²SCAN+rVV10 single point in our DFT code, with a search for lower electronic states, 2 runs (104 to 107 atoms): 56 to 71 s each on 16 vCPUs (AMD EPYC).", "search for low forms with the learned potential PET-MAD and D3(BJ) (104 atoms): 2,280 s on 32 vCPUs (AMD EPYC).", "rev-vdW-DF2 single point in our DFT code, with a search for lower electronic states, 2 runs (104 to 107 atoms): 32 to 52 s each on 16 vCPUs (AMD EPYC).", "RPBE single point in our DFT code, with a search for lower electronic states, 2 runs (104 to 107 atoms): 24 to 46 s each on 16 vCPUs (AMD EPYC).", "HSE06-D3(BJ) single point in our DFT code, with a search for lower electronic states (104 atoms): 127 s on 16 vCPUs (AMD EPYC).", "ωB97M-V single point in our DFT code, with a search for lower electronic states (104 atoms): 360 s on 16 vCPUs (AMD EPYC).", "search for low forms with the learned potential PET-MAD and D3(BJ) (107 atoms): 985 s on 16 vCPUs (Intel Xeon).", "HSE06-D3(BJ) single point in our DFT code, with a search for lower electronic states (107 atoms): 18 s on one H200.", "ωB97M-V single point in our DFT code, with a search for lower electronic states (107 atoms): 31 s on one H200.", "search for a molecule's low forms with the learned potential OrbMol-v2, 4 runs (2 to 13 atoms): 12 to 18 s each on 8 vCPUs (AMD EPYC).", "r²SCAN+rVV10 relaxation of a molecule in our DFT code, with the learned potential OrbMol-v2 choosing the steps, 4 runs (2 to 13 atoms): 12 to 28 s each on 16 vCPUs (AMD EPYC).", "r²SCAN+rVV10 single point of a molecule in our DFT code, with a search for lower electronic states, 4 runs (2 to 13 atoms): 32 to 50 s each on 8 vCPUs (AMD EPYC).", "rev-vdW-DF2 single point of a molecule in our DFT code, with a search for lower electronic states, 4 runs (2 to 13 atoms): 18 to 33 s each on 8 vCPUs (AMD EPYC).", "RPBE single point of a molecule in our DFT code, with a search for lower electronic states, 4 runs (2 to 13 atoms): 9 to 19 s each on 8 vCPUs (AMD EPYC).", "HSE06-D3(BJ) single point of a molecule in our DFT code, with a search for lower electronic states, 4 runs (2 to 13 atoms): 19 to 41 s each on 8 vCPUs (AMD EPYC).", "ωB97M-V single point of a molecule in our DFT code, with a search for lower electronic states, 2 runs (2 to 5 atoms): 66 to 72 s each on 8 vCPUs (AMD EPYC).", "a run of our DFT code that needed more memory, 2 runs (10 to 13 atoms): 31 to 49 s each on 8 vCPUs (AMD EPYC).", "ωB97M-V single point of a molecule in our DFT code, with a search for lower electronic states, 2 runs (10 to 13 atoms): 19 s each on one H200."]}